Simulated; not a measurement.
{"formula": "BaLa4Sb5", "space_group": "Immm", "property": "relaxed structure and formation energy", "method": {"name": "r²SCAN+rVV10", "program": "our DFT code"}, "notes": ["A learned potential took the relaxation's first steps, and DFT finished it. No distortion of lower symmetry was looked for, except any that an order of spins or orbitals brings, so the crystal may be unstable against one.", "The values with spin–orbit coupling rest on a further run, with no atom moved. All the others leave it out. In our tests on six compounds, our DFT code and VASP differed by 0.01 eV per atom on average in the coupling's effect on the formation energy.", "The hull is built from a list of measured and predicted phases of these elements, in the same method. Most of those were relaxed by a learned potential and then loosely by DFT, which in a few left the potential's cell as it was.", "The states at the Fermi level are averaged over about 0.1 eV.", "A label such as La1 counts that element's sites, in the structure's order.", "Our list of phases has no other structure of this formula, so none was compared."], "caution": "Some of these results are doubtful; see the notes after them.", "values": {"formation_energy_eV_per_atom": -1.386, "energy_above_hull_meV_per_atom": 75, "cohesive_energy_eV_per_atom": 4.7, "band_gap_eV": 0.0, "states_at_fermi_level_per_eV_per_atom": 0.56, "unenhanced_sommerfeld_coefficient_mJ_per_K2_per_mol_of_atoms": 1.33, "density_g_per_cm3": 5.96, "volume_Å3_per_atom": 36.28, "magnetic_order": "none", "formation_energy_with_spin_orbit_eV_per_atom": -1.398, "band_gap_with_spin_orbit_eV": 0.0, "states_at_fermi_level_with_spin_orbit_per_eV_per_atom": 0.41, "dimensions_of_bonding": 3, "is_polar": false, "nearest_neighbours_Å": {"La–Sb": 3.21, "Ba–Sb": 3.31}, "neighbours": {"Ba": "6 Sb (2 at 3.31 and 4 at 3.47 Å) [octahedron, angles 84 to 96°]", "La1": "6 Sb (2 at 3.21, 2 at 3.29 and 2 at 3.31 Å) [octahedron]", "La2": "6 Sb (2 at 3.29, 2 at 3.31 and 2 at 3.32 Å) [octahedron]", "Sb1": "4 La at 3.31 Å and 2 Ba at 3.31 Å", "Sb2": "4 La (2 at 3.21 and 2 at 3.32 Å) and 2 Ba at 3.47 Å", "Sb3": "6 La (4 at 3.29 and 2 at 3.31 Å) [octahedron]"}, "lowest_mixture_of_other_formulas": [{"formula": "LaSb", "space_group": "Fm-3m", "share_of_atoms": 0.8, "formation_energy_eV_per_atom": -1.52, "structure_is_from": "the Materials Project"}, {"formula": "Ba5Sb4", "space_group": "Cmce", "share_of_atoms": 0.113, "formation_energy_eV_per_atom": -1.316, "structure_is_from": "the Materials Project"}, {"formula": "Ba3Sb4", "space_group": "Fdd2", "share_of_atoms": 0.087, "formation_energy_eV_per_atom": -1.104, "structure_is_by_analogy": true}], "energy_above_that_mixture_meV_per_atom": 75}, "structure": {"cell": {"a": 4.656, "b": 6.621, "c": 23.537}, "sites": [["Ba", "2a", 0, 0, 0], ["La", "4i", 0, 0, 0.2028], ["La", "4i", 0, 0, 0.4001], ["Sb", "2d", 0.5, 0, 0.5], ["Sb", "4j", 0.5, 0, 0.1091], ["Sb", "4j", 0.5, 0, 0.3015]], "relaxed_in": "r²SCAN+rVV10", "before_relaxation": {"source": "a calculated one from the Alexandria database", "space_group": "Immm", "cell": {"a": 4.666, "b": 6.642, "c": 23.631}, "sites": [["Ba", "2a", 0, 0, 0], ["La", "4i", 0, 0, 0.2032], ["La", "4i", 0, 0, 0.4], ["Sb", "2d", 0.5, 0, 0.5], ["Sb", "4j", 0.5, 0, 0.1097], ["Sb", "4j", 0.5, 0, 0.3018]]}}, "notes_on_the_results": {"notes": ["The formation energy is relative to bcc Ba, double hcp La and rhombohedral Sb.", "No lower state came from starting with parallel spins.", "Spin–orbit coupling's change in the states at the Fermi level is so large that it may come from a sharp peak in the density of states, and is then unreliable."], "on_the_method": {"known_error": "On compounds with a large volume per atom in our tests, it missed measured formation enthalpies by 0.06 eV per atom and volumes by 1.7% on average. Its competing phases and elements may have used any of our builds. Put on one zero, their energies agreed within 0.13 meV per atom in nine of ten, but about one magnetic run in fifty ended in another state."}}, "run_times": {"relaxation_and_ground_state": ["The learned potential PET-MAD, first guess at the structure, which DFT may not use (10 atoms): 9 s on 4 vCPUs (AMD EPYC).", "Our DFT code, r²SCAN+rVV10 single point, 2 runs (10 atoms): 8 s (96 k-points, light settings) and 35 s (25 k-points, spin-polarised) on 4 vCPUs.", "Our DFT code, r²SCAN+rVV10 single point, 2 runs (10 atoms, 96 k-points, spin-polarised, light settings): 9 to 14 s each on 16 vCPUs (Intel Xeon).", "Our DFT code, r²SCAN+rVV10 relaxation, 2 runs (10 atoms): 11 s (288 k-points, 3 steps) and 21 s (120 k-points, 5 steps) on 16 vCPUs.", "Our DFT code, r²SCAN+rVV10 single point with band energies (10 atoms, 120 k-points, bands at 117 k-points): 30 s on 16 vCPUs (Intel Xeon).", "Our DFT code, r²SCAN+rVV10 single point with density of states (10 atoms, 64 k-points, 512-point k-mesh for the density of states): 30 s on 16 vCPUs (Intel Xeon).", "Our DFT code, r²SCAN+rVV10+SOC single point with density of states (10 atoms, 64 k-points, 512-point k-mesh for the density of states): 50 s on 16 vCPUs (Intel Xeon).", "Together these used 47 vCPU-minutes."]}}